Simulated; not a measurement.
{"formula": "Sc2Ga2Te", "space_group": "R-3m", "property": "optical response and colour of a metal", "method": {"name": "r²SCAN", "program": "dft", "known_error": "In our tests on 21 metals, its reflectance near 633 nm missed the measured one by 4 percentage points in the median, but by 19 to 28 in copper, TiN and AuAl₂, and in an earlier test by 38 in VN."}, "notes": ["The spectrum is that of independent particles, without local fields or spin–orbit coupling. The free electrons' damping isn't calculated, but taken as 0.1 eV. The transitions between bands are smeared by 0.1 eV, and their lifetimes, which would smooth peaks and dips, are left out.", "A reflectance is a flat surface's at normal incidence, and the colour is that of its mirror reflection in daylight. They and ε are means over polarisations. The film is free-standing and has that mean ε, and the sunlight is AM1.5G. The sphere is far smaller than the wavelength, and a value for a range is a mean over photon energy. The dip is the lowest clear local minimum from 390 to 750 nm, and its place is only rough.", "The lowest plasmon is taken as the first energy at which ε₁ rises through zero with an ε₂ under 2, or under 5 if that zero is sharp. The strongest peak of energy loss can lie far higher. Over 8 eV ε₁ often grazes zero, so the plasmon can be many eV wide, and another zero could have counted. Its energy hasn't been tested against measurement."], "structure": {"cell": {"a": 4.054, "c": 22.518}, "sites": [["Sc", "6c", 0, 0, 0.4156], ["Ga", "6c", 0, 0, 0.1828], ["Te", "3a", 0, 0, 0]], "relaxed_in": "r²SCAN", "starting_structure": "a guess, made by putting other elements into another crystal's structure, and relaxing or resizing it with learned potentials"}, "values": {"unscreened_plasma_energy_of_free_electrons_eV": 2.39, "polarisation_of_plasmon_and_onset": "none, as they are those of the mean ε", "lowest_plasmon_eV": 15.6, "interband_onset_eV": null, "reflectance_percent": {"450 nm": 43, "550 nm": 52, "633 nm": 48, "650 nm": 48}, "permittivity_at_633_nm": {"ε1": 9.5, "ε2": 20}, "dip_in_reflectance": {"wavelength_nm": 410, "reflectance_percent": 40}, "interband_ε2": {"0.5 eV": 25, "0.75 eV": 26, "1 eV": 20, "1.25 eV": 17, "1.5 eV": 17, "2 eV": 20, "3 eV": 11, "5 eV": 9.9}, "colour_CIELAB": {"L*": 76, "a*": -5, "b*": 7, "C*": 9}, "sunlight_absorbed_by_an_opaque_piece_percent": 52, "daylight_through_a_10_nm_film_percent": 23, "width_of_hyperbolic_range_eV": 0.0, "absorption_of_a_small_sphere_in_water_um2_per_um3": {"400 to 700 nm": 14, "700 to 1350 nm": 5.0}, "mean_interband_ε2_from_800_to_2500_nm": 21}, "ground_state": {"method": "r²SCAN", "program": "dft", "energy_above_hull_meV_per_atom": 3, "magnetic_order": "none"}, "notes_on_the_results": {"notes": ["The mean ε₁ first rises through zero at 0.34 eV, but with an ε₂ of 31 that is too damped to count as a plasmon. The lowest zero that is sharp, or has little loss, is the plasmon at 15.60 eV.", "Up to 8 eV, the mean ε₂ of the transitions between bands has local peaks of 27 at 0.7 eV and 21 at 2.2 eV. It is already over 1 at 0.3 eV, the lowest energy that is looked at, so no onset is given. A clear window, in which it stays under 1 just above the plasmon, is looked for only where the plasmon lies under 5 eV.", "At 633 nm, depending on the polarisation, it reflects 50% across c and 45% along c, a contrast of 5 points.", "The absorption of a small sphere of it in water has no strong, clear peak between 0.5 and 5 eV, but rises to 51 μm² per μm³ by 5 eV. The sphere's plasmon needs ε₁ near −3.5 and a small ε₂.", "From 3.83 eV to 4.75 eV, ε₁ is negative for one polarisation and positive for another, and that is the widest of several such stretches. But to count as hyperbolic it has to be larger in size than ε₂ in both, and no such range is 0.05 eV wide. Within that stretch it comes nearest at 4.56 eV, where ε is 0.94 + 11i across c and −1.3 + 7.7i along c."]}, "run_times": {"this_property": ["r²SCAN single point with independent-particle optics (5 atoms, 578 k-points, 289-point k-mesh for the optics, 74 bands, k·p interpolation between the k-points): 37 s on 4 vCPUs (AMD EPYC)."]}}